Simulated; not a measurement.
{"material": "amorphous SiO₂/largely crystalline HfO₂ with an oxide layer of 50% Dy and 50% Ti", "family": "dipole layers between amorphous silica and largely crystalline hafnia", "design": {"dopant": "Dy", "codopant": "Ti", "share": 50}, "added_cations_1e14_per_cm2": {"Dy": 3.63, "Ti": 3.63}, "method": "Learned potentials made this structure. NEP89 quenched the two films, and PET-MAD relaxed them, and then, with every mass set to 25 u, melted the middle of the stack at 5000 K, held it at 3200 K for 4.5 ps, cooled it to 1400 K in 9 ps and then to 100 K, and relaxed it. r²SCAN in our DFT code at 500 eV (PAW, Γ point, dipole correction) then relaxed it for up to 12 steps, towards 0.12 eV/Å. Atoms tagged 0 stayed where the potentials put them, and those tagged 2 moved as one body. The undoped stacks' and crystalline oxides' values were calculated beforehand in our DFT code, with the same PAW files. A threshold shift is the vacuum step of a blank, which is the same stack with a layer of HfO₂, less this stack's. The learned potential is poor for open 4f shells, so it melted Y in place of Dy, and only the DFT relaxation tells the two apart. There Dy is trivalent, with its 4f electrons held in the core, so their levels are left out of the gap.", "check_against_measurements": "This method missed its check: for six elements, differences between mean shifts were 0.32 V off, where 0.25 was allowed and predicting no change gives 0.44. That supports a large change's direction, and not its size. The other quantities are unchecked. Measured with Dy alone, in other stacks: about −0.25 V from a 1 nm cap, of which an unknown share reached the interface (Van Elshocht et al., Journal of Vacuum Science and Technology B 27, 209, 2009). Measured with Ti alone, in other stacks: about +0.25 V for 1 nm of its oxide (Maeng et al., Applied Physics Letters 96, 082905, 2010).", "limits": "There is no silicon channel, gate metal or fixed charge, and the layer was put at the interface by hand. The potentials have no explicit long-range electrostatics. PET-MAD's energies favour large dipoles more than r²SCAN's do, so it probably exaggerates differences between layers. The slab's free faces can set its gap. The melt's height is fixed by an assumed volume for each oxide, which the added thickness mostly repeats.", "note": "This is one small glass. Its step scatters from glass to glass by 0.6 to 1.2 V, depending on the layer, so only the mean of many is a prediction. A state's shares are as our DFT code divides it among the atoms, and another division would give other shares.", "caution": "Some of these results are doubtful; see the notes after them.", "zero_of_the_shifts": "The blank only adds HfO₂ to HfO₂, which should shift nothing, yet its vacuum step lies 0.26 ± 0.05 V from that of the stack with no layer, for an unknown cause. So the zero of these shifts is unsure by about that much, and those from the blank were mostly more negative than the measured ones. This layer's mean shift is negative from the blank and positive from the stack with no layer, so the calculation doesn't show which way it moves a threshold.", "threshold_shift_of_all_cells_V": {"mean": -0.219, "standard_error": 0.068, "cells": 127, "mean_from_the_stack_with_no_layer": 0.053}, "r2SCAN": {"vacuum_step_hafnia_less_silica_eV": -1.959, "slab_gap_eV": 2.874, "highest_filled_state_shares": {"Si": 0.03, "O": 0.96, "Hf": 0.0, "Dy": 0.01, "Ti": 0.0}, "lowest_empty_state_shares": {"Si": 0.0, "O": 0.21, "Hf": 0.04, "Dy": 0.0, "Ti": 0.74}, "threshold_shift_V": -0.062, "largest_force_left_eV_per_angstrom": 0.101, "dopants": {"Dy": {"effective_coordination_number": 5.46, "oxygen_bond_angstrom": 2.28, "share_of_its_oxygens_on_Si": 0.63, "share_of_its_oxygens_on_Hf": 0.26}, "Ti": {"effective_coordination_number": 4.33, "oxygen_bond_angstrom": 1.863, "share_of_its_oxygens_on_Si": 0.24, "share_of_its_oxygens_on_Hf": 0.59}}, "Si_O_Si_bridges": 40, "oxygens_on_one_Si": 16, "O_O_bonds": 0}, "structure_from_the_learned_potentials": {"cell_angstrom": [10.5, 10.5, 29.0], "elements": "Si O Si O Si O Si Si O O O Si O Si O O O Si O O O O Si O Si O O O O Si O O O O O O Si Si Si Si Si O O O O O Si O O O O O O O O O Si O O O Si Si O O O Si O Si O O Si Si O O Hf Hf O O Hf O Hf O O O O Hf Hf O Hf O Hf O O Hf O O O O O Hf O Hf O O O O Hf O O O O Hf O O Hf O O Hf Hf O O Hf O Hf Hf O Hf O O O Hf O O O Hf O O O O O O Hf Hf O Dy Dy O Dy Ti O O O Dy Ti O O O O O O Ti O Ti O O O", "tags": "0101000011111101111111011001100100101110100001111000001000010100110100101212211221211221122211122111212111112212111122111222121212212212221212221111111111111111111111", "positions_angstrom": [[3.743, 9.258, 7.306], [6.042, 4.408, 12.969], [0.996, 9.025, 6.465], [3.705, 2.005, 11.117], [5.669, 6.847, 7.472], [3.729, 0.395, 7.52], [1.188, 6.043, 6.145], [9.689, 3.949, 5.914], [1.699, 8.387, 19.97], [2.067, 6.524, 12.563], [6.41, 0.497, 10.959], [9.968, 1.071, 9.81], [1.466, 3.889, 12.068], [1.192, 3.544, 10.512], [6.398, 7.084, 8.898], [5.969, 4.085, 15.766], [4.657, 4.488, 10.632], [6.255, 5.158, 14.439], [0.055, 4.538, 9.984], [9.827, 10.052, 10.416], [7.785, 5.474, 14.655], [0.689, 1.971, 10.512], [3.985, 4.706, 6.267], [7.794, 8.103, 15.597], [9.807, 1.38, 15.165], [5.349, 4.508, 5.341], [6.988, 3.467, 7.175], [8.743, 1.81, 10.544], [8.442, 0.444, 15.529], [10.188, 5.199, 8.58], [9.614, 4.097, 7.541], [10.266, 8.182, 12.308], [8.946, 6.193, 8.864], [3.477, 3.138, 6.505], [1.43, 7.769, 10.39], [4.702, 2.614, 8.587], [6.123, 4.428, 11.342], [2.139, 5.405, 15.838], [3.958, 3.126, 9.996], [4.295, 1.884, 7.202], [7.191, 1.663, 10.144], [2.595, 9.152, 6.157], [4.532, 5.652, 7.517], [8.241, 4.316, 5.209], [0.747, 9.041, 8.076], [2.466, 3.67, 9.541], [1.352, 5.116, 13.158], [8.197, 7.987, 10.602], [2.302, 4.643, 14.387], [8.18, 1.117, 6.17], [0.695, 7.567, 5.798], [9.844, 1.242, 8.18], [0.072, 10.287, 5.977], [0.232, 5.026, 5.328], [1.943, 10.304, 10.219], [2.716, 5.594, 5.742], [6.854, 4.629, 6.023], [5.634, 1.477, 6.39], [7.288, 1.22, 8.581], [6.629, 3.052, 10.677], [9.772, 1.103, 6.528], [9.128, 8.988, 11.455], [5.046, 8.304, 6.97], [3.22, 8.6, 8.699], [7.149, 5.597, 10.873], [7.692, 6.682, 9.794], [6.85, 6.189, 6.533], [1.791, 8.984, 9.363], [0.929, 5.877, 7.756], [10.278, 2.436, 5.73], [1.348, 7.908, 12.001], [7.044, 1.832, 7.085], [10.411, 5.571, 13.594], [3.028, 3.026, 21.779], [5.555, 1.193, 18.315], [1.779, 6.518, 23.365], [5.882, 4.772, 23.789], [1.316, 6.626, 18.307], [2.841, 10.063, 19.61], [0.632, 4.768, 23.791], [1.779, 3.02, 23.365], [6.305, 1.308, 13.905], [8.277, 3.019, 21.779], [6.92, 1.183, 19.854], [9.28, 6.506, 18.072], [9.691, 8.268, 22.261], [7.029, 3.02, 23.366], [7.285, 2.304, 17.64], [3.122, 3.09, 19.708], [0.634, 8.268, 23.785], [4.441, 8.272, 22.261], [5.556, 10.022, 21.975], [6.934, 9.711, 17.883], [5.112, 4.965, 17.71], [5.428, 1.116, 16.261], [0.634, 1.27, 23.788], [8.276, 6.523, 21.778], [1.693, 4.532, 19.586], [3.727, 9.352, 15.574], [5.474, 8.242, 18.512], [3.075, 4.774, 23.737], [7.877, 6.321, 19.543], [0.305, 6.516, 21.975], [4.576, 2.988, 18.27], [4.189, 8.283, 20.149], [1.505, 9.932, 17.978], [8.059, 9.938, 19.723], [9.451, 8.291, 20.097], [0.307, 3.02, 21.975], [3.025, 10.019, 21.777], [9.493, 1.192, 20.093], [9.692, 4.768, 22.262], [4.179, 4.882, 20.045], [6.895, 4.499, 19.278], [7.062, 2.317, 15.619], [10.254, 8.592, 16.346], [8.326, 1.274, 23.737], [1.778, 10.018, 23.362], [0.239, 8.311, 18.485], [0.604, 5.006, 16.393], [4.346, 10.004, 18.264], [9.692, 1.271, 22.261], [5.883, 1.27, 23.79], [7.027, 6.521, 23.364], [8.147, 2.915, 19.528], [3.076, 8.27, 23.735], [2.806, 6.566, 19.675], [3.076, 1.272, 23.73], [6.516, 6.55, 17.94], [8.323, 4.771, 23.733], [4.441, 4.772, 22.262], [9.334, 4.784, 20.083], [8.327, 8.271, 23.737], [8.276, 10.022, 21.78], [0.141, 4.919, 18.372], [5.555, 3.021, 21.976], [3.026, 6.521, 21.778], [5.884, 8.273, 23.788], [0.274, 0.695, 14.079], [0.303, 10.019, 21.975], [5.184, 6.319, 14.605], [4.444, 1.27, 22.259], [7.03, 10.021, 23.366], [5.555, 6.522, 21.974], [3.711, 7.687, 14.08], [1.554, 9.968, 15.59], [1.724, 1.527, 19.338], [9.475, 6.468, 15.282], [8.431, 9.366, 16.494], [9.443, 10.085, 18.238], [2.19, 9.041, 12.828], [4.162, 1.258, 20.13], [2.191, 0.83, 12.08], [4.582, 0.259, 14.767], [5.175, 9.522, 13.35], [8.21, 9.696, 12.59], [3.071, 0.964, 14.241], [8.967, 2.748, 15.031], [0.288, 1.246, 16.515], [3.288, 4.801, 16.814], [6.581, 10.481, 12.675], [2.164, 6.999, 15.493], [0.136, 1.188, 18.426], [9.88, 2.952, 18.315], [4.091, 6.763, 18.139], [6.893, 8.171, 19.944]]}, "structure_after_r2SCAN": {"cell_angstrom": [10.5, 10.5, 29.0], "elements": "Si O Si O Si O Si Si O O O Si O Si O O O Si O O O O Si O Si O O O O Si O O O O O O Si Si Si Si Si O O O O O Si O O O O O O O O O Si O O O Si Si O O O Si O Si O O Si Si O O Hf Hf O O Hf O Hf O O O O Hf Hf O Hf O Hf O O Hf O O O O O Hf O Hf O O O O Hf O O O O Hf O O Hf O O Hf Hf O O Hf O Hf Hf O Hf O O O Hf O O O Hf O O O O O O Hf Hf O Dy Dy O Dy Ti O O O Dy Ti O O O O O O Ti O Ti O O O", "tags": "0101000011111101111111011001100100101110100001111000001000010100110100101212211221211221122211122111212111112212111122111222121212212212221212221111111111111111111111", "positions_angstrom": [[3.743, 9.258, 7.306], [5.822, 4.515, 12.842], [0.996, 9.025, 6.465], [3.697, 2.012, 11.059], [5.669, 6.847, 7.472], [3.729, 0.395, 7.52], [1.188, 6.043, 6.145], [9.689, 3.949, 5.914], [1.904, 8.065, 19.488], [2.208, 6.278, 12.326], [6.343, 0.3, 10.764], [9.91, 0.962, 9.78], [1.521, 3.624, 11.934], [1.16, 3.413, 10.373], [6.398, 7.084, 8.898], [6.096, 3.655, 15.475], [4.64, 4.48, 10.494], [6.302, 4.907, 14.361], [0.048, 4.489, 9.967], [9.84, 9.907, 10.29], [7.848, 5.162, 14.394], [0.661, 1.854, 10.382], [3.985, 4.706, 6.267], [7.9, 7.818, 15.192], [9.979, 1.124, 14.718], [5.349, 4.508, 5.341], [6.988, 3.467, 7.175], [8.696, 1.638, 10.599], [8.633, 0.161, 15.07], [10.188, 5.199, 8.58], [9.614, 4.097, 7.541], [10.323, 8.006, 12.208], [8.946, 6.193, 8.864], [3.477, 3.138, 6.505], [1.457, 7.636, 10.316], [4.702, 2.614, 8.587], [6.071, 4.372, 11.242], [2.26, 5.08, 15.599], [3.911, 3.115, 9.933], [4.295, 1.884, 7.202], [7.147, 1.567, 10.15], [2.595, 9.152, 6.157], [4.532, 5.652, 7.517], [8.241, 4.316, 5.209], [0.747, 9.041, 8.076], [2.424, 3.596, 9.407], [1.498, 4.898, 12.953], [8.155, 7.897, 10.643], [2.517, 4.401, 14.119], [8.18, 1.117, 6.17], [0.695, 7.567, 5.798], [9.844, 1.242, 8.18], [0.072, 10.287, 5.977], [0.232, 5.026, 5.328], [1.955, 10.146, 10.335], [2.716, 5.594, 5.742], [6.854, 4.629, 6.023], [5.634, 1.477, 6.39], [7.288, 1.22, 8.581], [6.577, 2.917, 10.781], [9.772, 1.103, 6.528], [9.206, 8.863, 11.384], [5.046, 8.304, 6.97], [3.22, 8.6, 8.699], [7.153, 5.476, 10.778], [7.679, 6.63, 9.772], [6.85, 6.189, 6.533], [1.786, 8.913, 9.362], [0.929, 5.877, 7.756], [10.278, 2.436, 5.73], [1.408, 7.696, 11.935], [7.044, 1.832, 7.085], [10.567, 5.39, 13.37], [3.238, 2.688, 21.295], [5.758, 0.874, 17.938], [1.989, 6.18, 22.882], [6.093, 4.434, 23.305], [1.469, 6.273, 17.891], [3.036, 9.745, 19.136], [0.843, 4.431, 23.308], [1.99, 2.682, 22.882], [6.352, 1.03, 13.547], [8.488, 2.682, 21.296], [7.134, 0.843, 19.454], [9.445, 6.142, 17.598], [9.901, 7.93, 21.777], [7.24, 2.683, 22.882], [7.52, 1.93, 17.228], [3.322, 2.781, 19.204], [0.845, 7.931, 23.302], [4.652, 7.934, 21.777], [5.767, 9.684, 21.492], [7.138, 9.396, 17.44], [5.249, 4.688, 17.256], [5.667, 0.718, 15.897], [0.845, 0.933, 23.304], [8.487, 6.185, 21.295], [1.876, 4.212, 19.224], [3.853, 8.959, 15.302], [5.667, 7.922, 18.052], [3.286, 4.436, 23.254], [8.058, 5.984, 19.088], [0.515, 6.179, 21.492], [4.822, 2.657, 17.826], [4.394, 7.95, 19.685], [1.672, 9.617, 17.523], [8.266, 9.602, 19.256], [9.657, 7.955, 19.615], [0.518, 2.683, 21.491], [3.236, 9.682, 21.294], [9.724, 0.835, 19.616], [9.902, 4.43, 21.778], [4.395, 4.573, 19.528], [7.114, 4.15, 18.828], [7.246, 1.96, 15.225], [10.385, 8.254, 15.888], [8.537, 0.936, 23.253], [1.988, 9.681, 22.879], [0.442, 7.985, 18.022], [0.709, 4.646, 16.011], [4.549, 9.688, 17.834], [9.902, 0.933, 21.778], [6.094, 0.932, 23.307], [7.238, 6.183, 22.88], [8.355, 2.571, 19.064], [3.287, 7.933, 23.252], [3.0, 6.236, 19.203], [3.286, 0.934, 23.247], [6.693, 6.211, 17.544], [8.534, 4.434, 23.25], [4.652, 4.434, 21.778], [9.522, 4.448, 19.632], [8.537, 7.933, 23.254], [8.486, 9.684, 21.296], [0.332, 4.562, 18.0], [5.766, 2.683, 21.493], [3.237, 6.183, 21.295], [6.095, 7.935, 23.304], [0.433, 0.523, 13.576], [0.513, 9.682, 21.492], [5.26, 5.952, 15.012], [4.654, 0.933, 21.776], [7.24, 9.683, 22.883], [5.766, 6.185, 21.49], [3.905, 7.258, 13.906], [1.685, 9.562, 15.085], [1.951, 1.215, 18.832], [9.556, 6.15, 15.07], [8.593, 9.087, 16.052], [9.632, 9.754, 17.755], [2.216, 8.719, 12.921], [4.359, 0.94, 19.666], [2.19, 0.848, 12.035], [4.701, -0.13, 14.526], [5.288, 9.108, 13.138], [8.341, 9.638, 12.502], [3.194, 0.648, 14.08], [9.123, 2.483, 14.627], [0.468, 0.907, 16.033], [3.298, 4.382, 16.638], [6.618, 10.163, 12.416], [2.328, 6.676, 15.279], [0.35, 0.836, 17.948], [10.102, 2.605, 17.866], [4.243, 6.504, 17.658], [7.095, 7.853, 19.488]]}, "notes_on_the_results": {"known_limit": "Where our DFT code holds a lanthanide's 4f shell in the core, it uses pslibrary's PAW files with an added f projector. That projector was set by agreement with VASP, so a repeat in VASP isn't wholly independent. "}, "run_times": ["melt and quench of 2 cells with the learned potential PET-MAD, 64 runs (166 atoms): 2,446 to 5,198 s each on 4 vCPUs (AMD EPYC, Intel Xeon).", "r²SCAN relaxation in our DFT code, 127 runs (166 atoms): 114 to 1,018 s each on 16 vCPUs (AMD EPYC, Intel Xeon).", "HSE06 single point in our DFT code, 4 runs (166 atoms): 541 to 1,932 s each on 16 vCPUs (AMD EPYC, Intel Xeon)."]}